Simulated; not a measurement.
{"material": "amorphous As₅Se₆₇Te₂₈", "nominal_atomic_percent": {"As": 5.0, "Se": 67.0, "Te": 28.0}, "how_its_cells_were_made": "A learned potential (a NEP) cooled 6 melts of about 100 atoms (starting temperature 1200 K) at 0.7 K/ps, under 0.3 GPa, and another, PET-MAD, annealed them. VASP, in r²SCAN+rVV10 without spin, then relaxed each glass's atoms and volume at 0 K. The melts were cooled under a load, which was chosen to bring six trial glasses near their measured densities. So fast a quench leaves more disorder than a real glass has, and the composition may really crystallise or unmix.", "cell": "Number 2 of 6. One cell's values scatter about the glass's.", "atoms_in_the_cell": {"As": 6, "Se": 68, "Te": 28}, "structure": {"method": "A learned potential's quench, last relaxed in r²SCAN+rVV10 by our DFT code.", "cubic_cell_side_angstrom": 14.785, "positions_angstrom": {"As": [[3.89, 10.26, 8.51], [11.47, 7.67, 0.64], [5.22, 12.97, 1.61], [0.12, 13.67, 11.08], [12.4, 12.71, 4.56], [3.32, 4.94, 8.01]], "Se": [[5.18, 10.8, 2.74], [7.53, 6.04, 11.96], [9.58, 4.09, 7.89], [7.58, 6.85, 3.84], [10.92, 4.77, 6.01], [7.42, 0.95, 2.99], [10.85, 7.48, 2.96], [5.69, 5.72, 0.82], [12.92, 6.66, 3.83], [4.96, 9.71, 10.54], [10.48, 0.5, 13.5], [14.38, 3.44, 2.96], [7.08, 0.34, 14.27], [2.43, 3.33, 0.47], [2.69, 9.17, 5.65], [4.84, 3.82, 11.43], [13.5, 6.4, 8.27], [1.37, 13.48, 13.17], [0.28, 10.34, 8.03], [7.09, 3.21, 2.24], [13.47, 13.51, 2.56], [2.31, 4.84, 5.81], [2.2, 9.59, 13.1], [0.5, 1.24, 11.37], [0.86, 11.32, 14.0], [2.89, 13.57, 1.62], [3.81, 8.95, 14.76], [11.91, 9.03, 10.31], [2.5, 7.15, 8.74], [1.35, 11.07, 6.07], [12.59, 13.4, 11.7], [5.23, 12.08, 4.69], [4.26, 1.67, 12.17], [1.44, 7.87, 4.1], [4.95, 12.41, 8.07], [13.06, 5.49, 10.45], [13.46, 3.46, 13.94], [8.2, 0.08, 11.06], [6.93, 10.9, 13.98], [1.75, 0.94, 4.38], [5.09, 12.34, 14.04], [14.63, 6.52, 11.76], [5.12, 1.66, 14.37], [13.05, 10.54, 3.83], [1.88, 10.96, 9.69], [6.35, 6.37, 8.34], [12.97, 9.26, 12.4], [4.76, 13.84, 10.01], [4.34, 1.77, 7.19], [9.88, 9.38, 0.14], [2.1, 5.46, 14.38], [11.14, 10.45, 7.02], [14.29, 8.68, 0.97], [7.98, 8.91, 10.51], [8.9, 1.94, 14.45], [1.33, 3.83, 8.94], [3.18, 0.97, 2.49], [9.53, 12.2, 8.89], [5.88, 8.74, 13.5], [9.93, 0.76, 9.61], [10.37, 4.06, 11.54], [12.8, 9.3, 5.87], [14.23, 13.62, 6.05], [8.79, 10.6, 3.78], [10.24, 0.65, 5.73], [9.04, 4.37, 2.84], [11.89, 0.46, 2.16], [10.34, 5.81, 14.34]], "Te": [[7.06, 8.65, 7.24], [6.42, 0.75, 9.14], [4.32, 4.16, 4.37], [1.58, 9.58, 2.16], [12.15, 11.81, 9.17], [11.52, 1.87, 11.33], [3.09, 14.57, 6.19], [7.12, 7.73, 1.44], [5.67, 8.17, 4.9], [2.34, 1.49, 9.43], [1.88, 4.87, 11.84], [7.26, 4.46, 6.92], [0.01, 2.21, 0.78], [11.01, 3.97, 1.15], [7.56, 3.66, 11.25], [3.71, 7.29, 10.97], [9.6, 12.92, 2.96], [9.95, 7.38, 11.14], [7.77, 1.26, 5.46], [14.34, 6.1, 1.78], [11.82, 2.05, 4.21], [12.93, 14.33, 8.06], [13.23, 4.28, 6.92], [11.52, 11.05, 13.69], [7.61, 11.55, 5.77], [9.4, 12.89, 0.23], [3.87, 6.28, 2.55], [8.39, 11.44, 11.0]]}}, "density": {"method": "The volume that VASP's r²SCAN+rVV10 gave after the learned potential's quench.", "known_error": "It was about 4% under the measured density in 32 chalcogenide glasses and films.", "g_per_cm3": 4.83}, "thermal_conductivity": {"method": "Calculated by the harmonic theory of Allen and Feldman, in r²SCAN+rVV10 without spin, by our plane-wave PAW DFT code. That relaxed the cell's atoms again at its volume, to 0.003 eV/Å, and found its force constants by perturbation theory, at 300 eV and Γ. They were interpolated to 4×4×4 wavevectors. The long-ranged forces of the Born charges are left out in this cell, where the filled and empty levels at that k-point, which may be a defect's, lie within 0.5 eV, and the levels there are smeared by 0.05 eV. A mode's diffusivity sums its couplings to the others by the heat flux, and we gave that sum's delta function a Gaussian's standard deviation of 0.29 meV, which is four spacings of the lower half of the modes. The modes have Bose–Einstein statistics, and the structure is frozen at every temperature. Anharmonicity, the long free paths of sound waves, any electrons' heat and a film's interfaces are left out.", "known_error": "It usually reads low, and it failed its check on changes. For about 35 chalcogenide glasses and films at room temperature, it gave a median of about 0.75 of the measured value, and 0.6 to 1.15 for eight in ten. Most bulk selenides read about 0.7, as did Ge₂Sb₂Te₅, the best-measured film, while one laboratory's films and two Te-rich glasses mostly read high. It followed the changes among bulk Ge–Ga–Se glasses, but among like tellurides it did worse than assuming none. Other temperatures are unchecked, and many such glasses soften or crystallise below 600 K.", "at_300_k_w_per_m_k": 0.145, "along_x_y_and_z_at_300_k_w_per_m_k": [0.145, 0.147, 0.142], "by_temperature_w_per_m_k": {"100 K": 0.137, "150 K": 0.142, "200 K": 0.143, "250 K": 0.144, "300 K": 0.145, "400 K": 0.145, "500 K": 0.146, "600 K": 0.146}}, "run_times": ["r²SCAN+rVV10 relaxation, perturbation theory and Allen–Feldman sums in our DFT code (102 atoms): 3,111 s on 16 vCPUs (AMD EPYC)."]}